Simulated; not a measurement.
{"formula": "La2MgGa3Al4", "space_group": "P-4m2", "property": "Bader charges", "method": {"name": "r²SCAN, with Bader's analysis of the density", "program": "our DFT code", "known_error": "In our tests on over 100 crystals, our DFT code's and VASP's mean charges of an element differed by 0.01 e in the median, and by about 0.3 e at most, in perchlorates, where our DFT code's match a calculation with all the electrons."}, "notes": ["Sites are numbered by element in the order of the structure's list, and are given only where an element's atoms differ by 0.05 e or more.", "A Bader charge is not an oxidation state: in a salt it's usually smaller, and in an alloy it also counts how the atoms share the space.", "Our own script averages the atoms' charges, and gives any maximum of the density on a bond between two like atoms of a non-metal or metalloid to those atoms.", "Electrons between the atoms, as in an electride, count as an atom's unless the density has a maximum there."], "structure": {"cell": {"a": 4.339, "c": 11.213}, "sites": [["La", "2g", 0, 0.5, 0.2559], ["Mg", "1a", 0, 0, 0], ["Ga", "1b", 0.5, 0.5, 0], ["Ga", "2g", 0, 0.5, 0.6318], ["Al", "1c", 0.5, 0.5, 0.5], ["Al", "1d", 0, 0, 0.5], ["Al", "2g", 0, 0.5, 0.8567]], "relaxed_in": "r²SCAN", "starting_structure": "a calculated one from the Alexandria database"}, "values": {"mean_charges_e": {"La": 1.33, "Mg": 1.46, "Ga": -1.8, "Al": 0.32}, "charges_of_unlike_sites_e": {"Ga1": -1.4, "Ga2": -2.01, "Al1": 0.96, "Al2": 0.96, "Al3": -0.32}, "mean_basin_volumes_Å3": {"La": 24.1, "Mg": 6.9, "Ga": 28.3, "Al": 17.8}}, "ground_state": {"method": "r²SCAN", "program": "our DFT code", "energy_above_hull_meV_per_atom": 47, "magnetic_order": "none"}, "run_times": {"this_property": ["Our DFT code, r²SCAN single point with Bader charges (10 atoms, 384 k-points): 33 s on 4 vCPUs (AMD EPYC)."]}}